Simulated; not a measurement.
{"material": "amorphous Ti₀.₉Ta₀.₁O₂.₀₅ on 4H-SiC", "family": "amorphous insulators on GaN and silicon carbide", "design": {"channel": "4H-SiC", "host": "Ti", "guest": "Ta", "share": 0.1, "nitrogen": 0}, "what": "one periodic stack of amorphous Ti₀.₉Ta₀.₁O₂.₀₅ and 4H-SiC(0001), with two interfaces", "formula": "Ta4Ti31C120H24O84Si120", "method": "Quenched from the melt with the learned potential PET-MAD, and partly relaxed in r²SCAN with the channel's inner planes held. The barriers use this stack's line-up, HSE06 edges for the channel, and dielectric-dependent PBE0 edges for the vibrating glass. The channel is two mirrored halves, whose backs are capped with hydrogen and face each other across a gap.", "check_against_measurements": {"summary": "Barriers for holes were compared with 18 photoemission values from three groups, mostly of simple oxides on GaN. A change of insulator within one group's values was 0.63 eV off, against 1.03 eV for predicting no change, but among the metal oxides alone it was hardly better than predicting no change. Barriers for electrons failed the same check (1.6 eV off, no better than no change), and oxynitrides, the interface's own dipole and the other properties are unchecked.", "properties": {"barrier for holes": {"bar": "missed, with an error in a change of 0.63 eV, where 0.5 was allowed and predicting no change gives 1.03", "least_change_taken_as_resolved": "0.65 eV"}}, "failed": {"barrier for electrons": "an error in a change of 1.63 eV, against a bar of 0.50 and 1.60 for predicting no change"}}, "known_limit": "Against 12 measured cases on GaN and SiC, ten of this method's conduction edges were within about 0.8 eV, as often high as low. MgO's was about 3 eV too low, and that of an oxide of Al and Ti 1.5 eV too high. So a change in the barrier for electrons between insulators was no better than predicting none.", "caveats": ["By our own rule, a cell is partly crystallised if its cations' strongest Bragg peak is over half a perfect crystal's. Glassy ones have 0.15 to 0.4 of it, and some lie between.", "The hybrid's gaps of these glasses can miss those of real films by about 2 eV either way. Silica's is 9.9 eV against a measured 8.9 (Afanas'ev and Stesmans, 2000), and MgO's barriers on GaN are 2.3 eV for holes and 0.1 for electrons, against a measured 1.2 and 2.8 (Supardan and colleagues, 2019)."], "quench_ps": 13.8, "partly_crystallised": false, "strongest_bragg_peak_of_the_cations": 0.203, "barriers_ev": {"electrons": -0.265, "holes": 1.782}, "r2scan_gap_at_one_k_point_ev": 1.929, "largest_force_left_ev_angstrom": 0.098, "structure_from_learned_potential": {"lattice_angstrom": [[9.228, 5.328, 0.0], [-9.228, 5.328, 0.0], [0.0, 0.0, 45.313]], "sites_fractional": [["Si", 0.9991, 0.5013, 0.6037], ["Si", 0.1649, 0.8381, 0.6049], ["Si", 0.9998, 0.0013, 0.6037], ["Si", 0.1708, 0.3378, 0.6063], ["Si", 0.333, 0.6717, 0.6052], ["Si", 0.3337, 0.1681, 0.6049], ["Si", 0.504, 0.503, 0.6059], ["Si", 0.6651, 0.8335, 0.6033], ["Si", 0.4974, 0.0021, 0.605], ["Si", 0.6631, 0.3316, 0.6045], ["Si", 0.8299, 0.6652, 0.6052], ["Si", 0.833, 0.1682, 0.6048], ["C", 0.1652, 0.6697, 0.591], ["C", 0.3321, 0.0017, 0.5902], ["C", 0.1671, 0.1692, 0.5915], ["C", 0.3359, 0.5042, 0.5922], ["C", 0.4994, 0.8363, 0.5908], ["C", 0.4988, 0.3348, 0.5907], ["C", 0.6666, 0.6679, 0.5904], ["C", 0.8337, 0.0019, 0.5904], ["C", 0.6661, 0.1669, 0.591], ["C", 0.831, 0.499, 0.5909], ["C", 0.9971, 0.833, 0.5911], ["C", 0.0018, 0.3346, 0.5916], ["Si", 0.1665, 0.6675, 0.5494], ["Si", 0.3332, 0.0003, 0.5491], ["Si", 0.1669, 0.1674, 0.5495], ["Si", 0.3339, 0.5007, 0.5499], ["Si", 0.4996, 0.8338, 0.5493], ["Si", 0.4996, 0.3336, 0.5493], ["Si", 0.6665, 0.6665, 0.5492], ["Si", 0.8334, 0.0003, 0.549], ["Si", 0.6663, 0.1665, 0.5494], ["Si", 0.8326, 0.4997, 0.5493], ["Si", 0.9993, 0.8331, 0.5493], ["Si", 0.0005, 0.3333, 0.5495], ["C", 0.1667, 0.5, 0.5354], ["C", 0.3333, 0.8333, 0.5354], ["C", 0.1667, 1.0, 0.5354], ["C", 0.3333, 0.3333, 0.5354], ["C", 0.5, 0.6667, 0.5354], ["C", 0.5, 0.1667, 0.5354], ["C", 0.6667, 0.5, 0.5354], ["C", 0.8333, 0.8333, 0.5354], ["C", 0.6667, 1.0, 0.5354], ["C", 0.8333, 0.3333, 0.5354], ["C", 0.0, 0.6667, 0.5354], ["C", 0.0, 0.1667, 0.5354], ["Si", 0.1667, 0.5, 0.4936], ["Si", 0.3333, 0.8333, 0.4936], ["Si", 0.1667, 1.0, 0.4936], ["Si", 0.3333, 0.3333, 0.4936], ["Si", 0.5, 0.6667, 0.4936], ["Si", 0.5, 0.1667, 0.4936], ["Si", 0.6667, 0.5, 0.4936], ["Si", 0.8333, 0.8333, 0.4936], ["Si", 0.6667, 1.0, 0.4936], ["Si", 0.8333, 0.3333, 0.4936], ["Si", 0.0, 0.6667, 0.4936], ["Si", 0.0, 0.1667, 0.4936], ["C", 0.1667, 0.6667, 0.4797], ["C", 0.3333, 0.0, 0.4797], ["C", 0.1667, 0.1667, 0.4797], ["C", 0.3333, 0.5, 0.4797], ["C", 0.5, 0.8333, 0.4797], ["C", 0.5, 0.3333, 0.4797], ["C", 0.6667, 0.6667, 0.4797], ["C", 0.8333, 0.0, 0.4797], ["C", 0.6667, 0.1667, 0.4797], ["C", 0.8333, 0.5, 0.4797], ["C", 0.0, 0.8333, 0.4797], ["C", 0.0, 0.3333, 0.4797], ["Si", 0.1667, 0.6667, 0.4381], ["Si", 0.3333, 0.0, 0.4381], ["Si", 0.1667, 0.1667, 0.4381], ["Si", 0.3333, 0.5, 0.4381], ["Si", 0.5, 0.8333, 0.4381], ["Si", 0.5, 0.3333, 0.4381], ["Si", 0.6667, 0.6667, 0.4381], ["Si", 0.8333, 0.0, 0.4381], ["Si", 0.6667, 0.1667, 0.4381], ["Si", 0.8333, 0.5, 0.4381], ["Si", 0.0, 0.8333, 0.4381], ["Si", 0.0, 0.3333, 0.4381], ["C", 1.0, 0.5, 0.4243], ["C", 0.1667, 0.8333, 0.4243], ["C", 0.0, 0.0, 0.4243], ["C", 0.1667, 0.3333, 0.4243], ["C", 0.3333, 0.6667, 0.4243], ["C", 0.3333, 0.1667, 0.4243], ["C", 0.5, 0.5, 0.4243], ["C", 0.6667, 0.8333, 0.4243], ["C", 0.5, 1.0, 0.4243], ["C", 0.6667, 0.3333, 0.4243], ["C", 0.8333, 0.6667, 0.4243], ["C", 0.8333, 0.1667, 0.4243], ["Si", 1.0, 0.5, 0.3825], ["Si", 0.1667, 0.8333, 0.3825], ["Si", 0.0, 0.0, 0.3825], ["Si", 0.1667, 0.3333, 0.3825], ["Si", 0.3333, 0.6667, 0.3825], ["Si", 0.3333, 0.1667, 0.3825], ["Si", 0.5, 0.5, 0.3825], ["Si", 0.6667, 0.8333, 0.3825], ["Si", 0.5, 1.0, 0.3825], ["Si", 0.6667, 0.3333, 0.3825], ["Si", 0.8333, 0.6667, 0.3825], ["Si", 0.8333, 0.1667, 0.3825], ["C", 0.1667, 0.6667, 0.3686], ["C", 0.3333, 0.0, 0.3686], ["C", 0.1667, 0.1667, 0.3686], ["C", 0.3333, 0.5, 0.3686], ["C", 0.5, 0.8333, 0.3686], ["C", 0.5, 0.3333, 0.3686], ["C", 0.6667, 0.6667, 0.3686], ["C", 0.8333, 0.0, 0.3686], ["C", 0.6667, 0.1667, 0.3686], ["C", 0.8333, 0.5, 0.3686], ["C", 0.0, 0.8333, 0.3686], ["C", 0.0, 0.3333, 0.3686], ["H", 0.1667, 0.6667, 0.345], ["H", 0.3333, 0.0, 0.345], ["H", 0.1667, 0.1667, 0.345], ["H", 0.3333, 0.5, 0.345], ["H", 0.5, 0.8333, 0.345], ["H", 0.5, 0.3333, 0.345], ["H", 0.6667, 0.6667, 0.345], ["H", 0.8333, 0.0, 0.345], ["H", 0.6667, 0.1667, 0.345], ["H", 0.8333, 0.5, 0.345], ["H", 0.0, 0.8333, 0.345], ["H", 0.0, 0.3333, 0.345], ["Si", 0.9982, 0.5093, 0.9988], ["Si", 0.1685, 0.8384, 0.9992], ["Si", 0.9982, 0.005, 0.0012], ["Si", 0.1658, 0.3377, 0.9993], ["Si", 0.3332, 0.676, 0.9985], ["Si", 0.3281, 0.1691, 0.0], ["Si", 0.5004, 0.501, 0.998], ["Si", 0.6685, 0.8415, 0.9984], ["Si", 0.5008, 0.0081, 0.0005], ["Si", 0.6702, 0.3411, 0.0008], ["Si", 0.8352, 0.6737, 0.0006], ["Si", 0.8329, 0.173, 0.0004], ["C", 0.1662, 0.6713, 0.0136], ["C", 0.3332, 0.0049, 0.0139], ["C", 0.1648, 0.1718, 0.0147], ["C", 0.3341, 0.5059, 0.0117], ["C", 0.502, 0.84, 0.0131], ["C", 0.499, 0.3349, 0.0132], ["C", 0.6655, 0.6719, 0.0123], ["C", 0.8323, 0.0055, 0.0141], ["C", 0.6674, 0.1726, 0.014], ["C", 0.8332, 0.5064, 0.0148], ["C", 0.0025, 0.8396, 0.0137], ["C", 0.9999, 0.3403, 0.0125], ["Si", 0.1665, 0.6674, 0.0552], ["Si", 0.3331, 0.0006, 0.0555], ["Si", 0.1664, 0.1676, 0.0558], ["Si", 0.3335, 0.5012, 0.0546], ["Si", 0.5004, 0.8342, 0.0551], ["Si", 0.4997, 0.3336, 0.0552], ["Si", 0.6659, 0.6675, 0.0548], ["Si", 0.8329, 0.0008, 0.0557], ["Si", 0.6667, 0.1674, 0.0558], ["Si", 0.8335, 0.5012, 0.0558], ["Si", 0.0009, 0.8343, 0.0555], ["Si", 0.0002, 0.3347, 0.055], ["C", 0.1667, 0.5, 0.0693], ["C", 0.3333, 0.8333, 0.0693], ["C", 0.1667, 1.0, 0.0693], ["C", 0.3333, 0.3333, 0.0693], ["C", 0.5, 0.6667, 0.0693], ["C", 0.5, 0.1667, 0.0693], ["C", 0.6667, 0.5, 0.0693], ["C", 0.8333, 0.8333, 0.0693], ["C", 0.6667, 1.0, 0.0693], ["C", 0.8333, 0.3333, 0.0693], ["C", 0.0, 0.6667, 0.0693], ["C", 0.0, 0.1667, 0.0693], ["Si", 0.1667, 0.5, 0.1111], ["Si", 0.3333, 0.8333, 0.1111], ["Si", 0.1667, 1.0, 0.1111], ["Si", 0.3333, 0.3333, 0.1111], ["Si", 0.5, 0.6667, 0.1111], ["Si", 0.5, 0.1667, 0.1111], ["Si", 0.6667, 0.5, 0.1111], ["Si", 0.8333, 0.8333, 0.1111], ["Si", 0.6667, 1.0, 0.1111], ["Si", 0.8333, 0.3333, 0.1111], ["Si", 0.0, 0.6667, 0.1111], ["Si", 0.0, 0.1667, 0.1111], ["C", 0.1667, 0.6667, 0.1251], ["C", 0.3333, 0.0, 0.1251], ["C", 0.1667, 0.1667, 0.1251], ["C", 0.3333, 0.5, 0.1251], ["C", 0.5, 0.8333, 0.1251], ["C", 0.5, 0.3333, 0.1251], ["C", 0.6667, 0.6667, 0.1251], ["C", 0.8333, 0.0, 0.1251], ["C", 0.6667, 0.1667, 0.1251], ["C", 0.8333, 0.5, 0.1251], ["C", 0.0, 0.8333, 0.1251], ["C", 0.0, 0.3333, 0.1251], ["Si", 0.1667, 0.6667, 0.1667], ["Si", 0.3333, 0.0, 0.1667], ["Si", 0.1667, 0.1667, 0.1667], ["Si", 0.3333, 0.5, 0.1667], ["Si", 0.5, 0.8333, 0.1667], ["Si", 0.5, 0.3333, 0.1667], ["Si", 0.6667, 0.6667, 0.1667], ["Si", 0.8333, 0.0, 0.1667], ["Si", 0.6667, 0.1667, 0.1667], ["Si", 0.8333, 0.5, 0.1667], ["Si", 0.0, 0.8333, 0.1667], ["Si", 0.0, 0.3333, 0.1667], ["C", 1.0, 0.5, 0.1805], ["C", 0.1667, 0.8333, 0.1805], ["C", 0.0, 0.0, 0.1805], ["C", 0.1667, 0.3333, 0.1805], ["C", 0.3333, 0.6667, 0.1805], ["C", 0.3333, 0.1667, 0.1805], ["C", 0.5, 0.5, 0.1805], ["C", 0.6667, 0.8333, 0.1805], ["C", 0.5, 1.0, 0.1805], ["C", 0.6667, 0.3333, 0.1805], ["C", 0.8333, 0.6667, 0.1805], ["C", 0.8333, 0.1667, 0.1805], ["Si", 1.0, 0.5, 0.2223], ["Si", 0.1667, 0.8333, 0.2223], ["Si", 0.0, 0.0, 0.2223], ["Si", 0.1667, 0.3333, 0.2223], ["Si", 0.3333, 0.6667, 0.2223], ["Si", 0.3333, 0.1667, 0.2223], ["Si", 0.5, 0.5, 0.2223], ["Si", 0.6667, 0.8333, 0.2223], ["Si", 0.5, 1.0, 0.2223], ["Si", 0.6667, 0.3333, 0.2223], ["Si", 0.8333, 0.6667, 0.2223], ["Si", 0.8333, 0.1667, 0.2223], ["C", 0.1667, 0.6667, 0.2362], ["C", 0.3333, 0.0, 0.2362], ["C", 0.1667, 0.1667, 0.2362], ["C", 0.3333, 0.5, 0.2362], ["C", 0.5, 0.8333, 0.2362], ["C", 0.5, 0.3333, 0.2362], ["C", 0.6667, 0.6667, 0.2362], ["C", 0.8333, 0.0, 0.2362], ["C", 0.6667, 0.1667, 0.2362], ["C", 0.8333, 0.5, 0.2362], ["C", 0.0, 0.8333, 0.2362], ["C", 0.0, 0.3333, 0.2362], ["H", 0.1667, 0.6667, 0.2598], ["H", 0.3333, 0.0, 0.2598], ["H", 0.1667, 0.1667, 0.2598], ["H", 0.3333, 0.5, 0.2598], ["H", 0.5, 0.8333, 0.2598], ["H", 0.5, 0.3333, 0.2598], ["H", 0.6667, 0.6667, 0.2598], ["H", 0.8333, 0.0, 0.2598], ["H", 0.6667, 0.1667, 0.2598], ["H", 0.8333, 0.5, 0.2598], ["H", 0.0, 0.8333, 0.2598], ["H", 0.0, 0.3333, 0.2598], ["Ti", 0.4547, 0.4734, 0.8463], ["O", 0.2318, 0.2564, 0.7574], ["O", 0.2889, 0.3802, 0.8145], ["O", 0.079, 0.9694, 0.7903], ["O", 0.808, 0.4746, 0.8554], ["O", 0.3112, 0.001, 0.6844], ["Ti", 0.2072, 0.3489, 0.6826], ["Ti", 0.3873, 0.1495, 0.887], ["Ti", 0.133, 0.9904, 0.6719], ["O", 0.6607, 0.797, 0.7428], ["O", 0.5008, 0.107, 0.8643], ["O", 0.3487, 0.9787, 0.9081], ["O", 0.5309, 0.3491, 0.688], ["O", 0.8999, 0.7457, 0.7515], ["O", 0.5278, 0.5092, 0.6414], ["O", 0.9907, 0.0136, 0.9648], ["Ti", 0.83, 0.8281, 0.721], ["O", 0.3418, 0.7906, 0.8609], ["O", 0.1624, 0.1637, 0.6897], ["O", 0.5028, 0.4802, 0.9627], ["O", 0.8143, 0.4852, 0.6885], ["O", 0.9955, 0.4968, 0.6397], ["O", 0.1869, 0.3487, 0.6422], ["O", 0.8475, 0.6809, 0.9649], ["O", 0.4076, 0.5264, 0.9121], ["O", 0.2769, 0.6245, 0.8068], ["O", 0.0826, 0.5591, 0.8466], ["O", 0.4315, 0.799, 0.9117], ["Ti", 0.7928, 0.0262, 0.9378], ["O", 0.799, 0.9596, 0.6948], ["O", 0.8453, 0.1789, 0.7609], ["Ti", 0.5092, 0.5813, 0.73], ["O", 0.2979, 0.161, 0.9642], ["O", 0.4993, 0.0193, 0.9636], ["O", 0.9944, 0.9998, 0.6406], ["Ti", 0.1265, 0.0628, 0.7529], ["Ti", 0.1471, 0.1636, 0.9445], ["O", 0.3885, 0.5552, 0.7621], ["Ti", 0.3835, 0.3769, 0.7811], ["O", 0.96, 0.0956, 0.9143], ["Ti", 0.8644, 0.5622, 0.9385], ["O", 0.319, 0.5274, 0.8582], ["O", 0.5492, 0.4517, 0.8118], ["Ta", 0.5131, 0.1094, 0.7923], ["O", 0.832, 0.157, 0.641], ["Ta", 0.9683, 0.7406, 0.789], ["O", 0.0662, 0.26, 0.8576], ["O", 0.1887, 0.848, 0.963], ["O", 0.1598, 0.321, 0.9628], ["Ta", 0.9953, 0.5076, 0.6805], ["O", 0.3582, 0.9534, 0.8154], ["O", 0.9895, 0.8657, 0.693], ["Ti", 0.7384, 0.4785, 0.8206], ["Ta", 0.7471, 0.8456, 0.8412], ["Ti", 0.1441, 0.4232, 0.8311], ["O", 0.5682, 0.1461, 0.7008], ["Ti", 0.2173, 0.7358, 0.8284], ["O", 0.523, 0.2553, 0.9187], ["Ti", 0.6722, 0.2307, 0.9321], ["O", 0.8133, 0.6966, 0.8163], ["O", 0.5888, 0.9888, 0.7811], ["O", 0.0946, 0.8186, 0.8306], ["O", 0.1273, 0.5164, 0.9007], ["O", 0.7833, 0.9279, 0.8029], ["Ti", 0.3174, 0.6083, 0.8945], ["Ti", 0.4948, 0.1819, 0.6662], ["Ti", 0.3481, 0.8678, 0.9424], ["O", 0.0508, 0.3721, 0.692], ["O", 0.9789, 0.6554, 0.906], ["Ti", 0.6728, 0.532, 0.6686], ["O", 0.6727, 0.84, 0.6394], ["O", 0.6457, 0.3177, 0.6405], ["O", 0.9206, 0.9451, 0.8618], ["O", 0.4988, 0.1451, 0.751], ["O", 0.1434, 0.7306, 0.7843], ["Ti", 0.8214, 0.993, 0.6579], ["O", 0.9844, 0.5229, 0.9634], ["O", 0.5336, 0.4326, 0.7458], ["O", 0.3499, 0.8158, 0.7463], ["O", 0.2253, 0.9871, 0.7365], ["O", 0.4614, 0.3582, 0.8743], ["O", 0.3348, 0.1645, 0.641], ["O", 0.6996, 0.5528, 0.9176], ["O", 0.9349, 0.0018, 0.7439], ["Ti", 0.4948, 0.9401, 0.8801], ["O", 0.6673, 0.2746, 0.8068], ["Ti", 0.5168, 0.4455, 0.9231], ["O", 0.6926, 0.3503, 0.9645], ["Ti", 0.7493, 0.9829, 0.7672], ["O", 0.2245, 0.1781, 0.907], ["O", 0.1474, 0.6876, 0.6875], ["Ti", 0.6107, 0.3134, 0.7257], ["O", 0.2232, 0.0963, 0.8565], ["O", 0.6784, 0.6472, 0.7], ["O", 0.6093, 0.6565, 0.8531], ["O", 0.7769, 0.3758, 0.7422], ["O", 0.8204, 0.1707, 0.9633], ["Ti", 0.3227, 0.8274, 0.6658], ["Ti", 0.066, 0.1203, 0.8781], ["O", 0.6429, 0.9274, 0.858], ["Ti", 0.2213, 0.017, 0.8208], ["O", 0.0088, 0.3572, 0.8036], ["Ti", 0.916, 0.3709, 0.7696], ["O", 0.1652, 0.8542, 0.6407], ["O", 0.8798, 0.5253, 0.7914], ["O", 0.8167, 0.6483, 0.6409], ["O", 0.6875, 0.8682, 0.962], ["O", 0.6715, 0.0649, 0.9144], ["O", 0.3678, 0.4968, 0.7018], ["O", 0.8231, 0.3759, 0.9125], ["O", 0.4384, 0.8653, 0.6953], ["O", 0.3371, 0.7075, 0.9633], ["Ti", 0.2505, 0.6461, 0.7663], ["O", 0.0834, 0.4977, 0.7502], ["Ti", 0.3888, 0.9738, 0.7231], ["Ti", 0.9624, 0.5125, 0.8834], ["O", 0.3317, 0.6938, 0.6406], ["O", 0.3635, 0.1754, 0.7967], ["O", 0.4832, 0.0068, 0.6411]]}, "structure_after_r2scan": {"lattice_angstrom": [[9.228, 5.328, 0.0], [-9.228, 5.328, 0.0], [0.0, 0.0, 45.313]], "sites_fractional": [["Si", 0.9981, 0.4973, 0.604], ["Si", 0.1647, 0.8345, 0.6047], ["Si", 0.9992, 0.998, 0.6039], ["Si", 0.1704, 0.3344, 0.6062], ["Si", 0.3324, 0.668, 0.6049], ["Si", 0.3325, 0.1641, 0.6049], ["Si", 0.5023, 0.4993, 0.6055], ["Si", 0.6648, 0.8304, 0.6037], ["Si", 0.4968, 0.9985, 0.6048], ["Si", 0.6629, 0.3293, 0.6045], ["Si", 0.8298, 0.661, 0.6054], ["Si", 0.8324, 0.1644, 0.6055], ["C", 0.1643, 0.666, 0.5912], ["C", 0.3317, 0.9986, 0.5903], ["C", 0.1663, 0.166, 0.5916], ["C", 0.3351, 0.5012, 0.5921], ["C", 0.4993, 0.8332, 0.591], ["C", 0.4979, 0.3316, 0.5909], ["C", 0.6664, 0.6649, 0.5908], ["C", 0.8331, 0.9989, 0.5907], ["C", 0.666, 0.1645, 0.5915], ["C", 0.8311, 0.4962, 0.591], ["C", 0.9965, 0.83, 0.5914], ["C", 0.001, 0.3313, 0.5919], ["Si", 0.1662, 0.6668, 0.5494], ["Si", 0.3331, 0.9998, 0.5491], ["Si", 0.1668, 0.1667, 0.5495], ["Si", 0.3339, 0.5003, 0.5498], ["Si", 0.4997, 0.8334, 0.5493], ["Si", 0.4994, 0.3329, 0.5494], ["Si", 0.6666, 0.6661, 0.5493], ["Si", 0.8334, 1.0, 0.5491], ["Si", 0.6665, 0.1662, 0.5495], ["Si", 0.8326, 0.4992, 0.5493], ["Si", 0.999, 0.8324, 0.5494], ["Si", 0.0002, 0.3326, 0.5497], ["C", 0.1667, 0.5, 0.5354], ["C", 0.3333, 0.8333, 0.5354], ["C", 0.1667, 1.0, 0.5354], ["C", 0.3333, 0.3333, 0.5354], ["C", 0.5, 0.6667, 0.5354], ["C", 0.5, 0.1667, 0.5354], ["C", 0.6667, 0.5, 0.5354], ["C", 0.8333, 0.8333, 0.5354], ["C", 0.6667, 1.0, 0.5354], ["C", 0.8333, 0.3333, 0.5354], ["C", 0.0, 0.6667, 0.5354], ["C", 0.0, 0.1667, 0.5354], ["Si", 0.1667, 0.5, 0.4936], ["Si", 0.3333, 0.8333, 0.4936], ["Si", 0.1667, 1.0, 0.4936], ["Si", 0.3333, 0.3333, 0.4936], ["Si", 0.5, 0.6667, 0.4936], ["Si", 0.5, 0.1667, 0.4936], ["Si", 0.6667, 0.5, 0.4936], ["Si", 0.8333, 0.8333, 0.4936], ["Si", 0.6667, 1.0, 0.4936], ["Si", 0.8333, 0.3333, 0.4936], ["Si", 0.0, 0.6667, 0.4936], ["Si", 0.0, 0.1667, 0.4936], ["C", 0.1667, 0.6667, 0.4797], ["C", 0.3333, 0.0, 0.4797], ["C", 0.1667, 0.1667, 0.4797], ["C", 0.3333, 0.5, 0.4797], ["C", 0.5, 0.8333, 0.4797], ["C", 0.5, 0.3333, 0.4797], ["C", 0.6667, 0.6667, 0.4797], ["C", 0.8333, 0.0, 0.4797], ["C", 0.6667, 0.1667, 0.4797], ["C", 0.8333, 0.5, 0.4797], ["C", 0.0, 0.8333, 0.4797], ["C", 0.0, 0.3333, 0.4797], ["Si", 0.1667, 0.6667, 0.4381], ["Si", 0.3333, 0.0, 0.4381], ["Si", 0.1667, 0.1667, 0.4381], ["Si", 0.3333, 0.5, 0.4381], ["Si", 0.5, 0.8333, 0.4381], ["Si", 0.5, 0.3333, 0.4381], ["Si", 0.6667, 0.6667, 0.4381], ["Si", 0.8333, 0.0, 0.4381], ["Si", 0.6667, 0.1667, 0.4381], ["Si", 0.8333, 0.5, 0.4381], ["Si", 0.0, 0.8333, 0.4381], ["Si", 0.0, 0.3333, 0.4381], ["C", 1.0, 0.5, 0.4243], ["C", 0.1667, 0.8333, 0.4243], ["C", 0.0, 0.0, 0.4243], ["C", 0.1667, 0.3333, 0.4243], ["C", 0.3333, 0.6667, 0.4243], ["C", 0.3333, 0.1667, 0.4243], ["C", 0.5, 0.5, 0.4243], ["C", 0.6667, 0.8333, 0.4243], ["C", 0.5, 1.0, 0.4243], ["C", 0.6667, 0.3333, 0.4243], ["C", 0.8333, 0.6667, 0.4243], ["C", 0.8333, 0.1667, 0.4243], ["Si", 1.0, 0.5, 0.3825], ["Si", 0.1667, 0.8333, 0.3825], ["Si", 0.0, 0.0, 0.3825], ["Si", 0.1667, 0.3333, 0.3825], ["Si", 0.3333, 0.6667, 0.3825], ["Si", 0.3333, 0.1667, 0.3825], ["Si", 0.5, 0.5, 0.3825], ["Si", 0.6667, 0.8333, 0.3825], ["Si", 0.5, 1.0, 0.3825], ["Si", 0.6667, 0.3333, 0.3825], ["Si", 0.8333, 0.6667, 0.3825], ["Si", 0.8333, 0.1667, 0.3825], ["C", 0.1667, 0.6667, 0.3686], ["C", 0.3333, 0.0, 0.3686], ["C", 0.1667, 0.1667, 0.3686], ["C", 0.3333, 0.5, 0.3686], ["C", 0.5, 0.8333, 0.3686], ["C", 0.5, 0.3333, 0.3686], ["C", 0.6667, 0.6667, 0.3686], ["C", 0.8333, 0.0, 0.3686], ["C", 0.6667, 0.1667, 0.3686], ["C", 0.8333, 0.5, 0.3686], ["C", 0.0, 0.8333, 0.3686], ["C", 0.0, 0.3333, 0.3686], ["H", 0.1667, 0.6667, 0.345], ["H", 0.3333, 0.0, 0.345], ["H", 0.1667, 0.1667, 0.345], ["H", 0.3333, 0.5, 0.345], ["H", 0.5, 0.8333, 0.345], ["H", 0.5, 0.3333, 0.345], ["H", 0.6667, 0.6667, 0.345], ["H", 0.8333, 0.0, 0.345], ["H", 0.6667, 0.1667, 0.345], ["H", 0.8333, 0.5, 0.345], ["H", 0.0, 0.8333, 0.345], ["H", 0.0, 0.3333, 0.345], ["Si", 0.999, 0.5039, 0.9993], ["Si", 0.1703, 0.8344, 0.9993], ["Si", 0.9988, 0.0014, 0.0015], ["Si", 0.1665, 0.3332, 0.9992], ["Si", 0.334, 0.6702, 0.9993], ["Si", 0.3291, 0.1655, 0.0004], ["Si", 0.5021, 0.497, 0.9987], ["Si", 0.6692, 0.8364, 0.9991], ["Si", 0.5007, 0.0028, 0.0006], ["Si", 0.6707, 0.3364, 0.0007], ["Si", 0.836, 0.6687, 0.0002], ["Si", 0.8329, 0.1681, 0.0006], ["C", 0.1668, 0.6671, 0.0138], ["C", 0.334, 0.0014, 0.0139], ["C", 0.1655, 0.1681, 0.0148], ["C", 0.3349, 0.5013, 0.0119], ["C", 0.5023, 0.8357, 0.0134], ["C", 0.5, 0.3311, 0.0135], ["C", 0.667, 0.668, 0.0125], ["C", 0.8328, 0.0019, 0.0143], ["C", 0.6675, 0.1682, 0.0139], ["C", 0.8337, 0.5022, 0.0147], ["C", 0.003, 0.8358, 0.0133], ["C", 0.0004, 0.3357, 0.0126], ["Si", 0.1664, 0.6666, 0.0552], ["Si", 0.3332, 0.0001, 0.0555], ["Si", 0.1664, 0.167, 0.0559], ["Si", 0.3335, 0.5002, 0.0547], ["Si", 0.5005, 0.8336, 0.0552], ["Si", 0.4999, 0.3326, 0.0553], ["Si", 0.6664, 0.6668, 0.0549], ["Si", 0.8329, 0.0003, 0.0558], ["Si", 0.6666, 0.1667, 0.0557], ["Si", 0.8334, 0.5004, 0.0558], ["Si", 0.001, 0.8336, 0.0553], ["Si", 0.0002, 0.3338, 0.055], ["C", 0.1667, 0.5, 0.0693], ["C", 0.3333, 0.8333, 0.0693], ["C", 0.1667, 1.0, 0.0693], ["C", 0.3333, 0.3333, 0.0693], ["C", 0.5, 0.6667, 0.0693], ["C", 0.5, 0.1667, 0.0693], ["C", 0.6667, 0.5, 0.0693], ["C", 0.8333, 0.8333, 0.0693], ["C", 0.6667, 1.0, 0.0693], ["C", 0.8333, 0.3333, 0.0693], ["C", 0.0, 0.6667, 0.0693], ["C", 0.0, 0.1667, 0.0693], ["Si", 0.1667, 0.5, 0.1111], ["Si", 0.3333, 0.8333, 0.1111], ["Si", 0.1667, 1.0, 0.1111], ["Si", 0.3333, 0.3333, 0.1111], ["Si", 0.5, 0.6667, 0.1111], ["Si", 0.5, 0.1667, 0.1111], ["Si", 0.6667, 0.5, 0.1111], ["Si", 0.8333, 0.8333, 0.1111], ["Si", 0.6667, 1.0, 0.1111], ["Si", 0.8333, 0.3333, 0.1111], ["Si", 0.0, 0.6667, 0.1111], ["Si", 0.0, 0.1667, 0.1111], ["C", 0.1667, 0.6667, 0.1251], ["C", 0.3333, 0.0, 0.1251], ["C", 0.1667, 0.1667, 0.1251], ["C", 0.3333, 0.5, 0.1251], ["C", 0.5, 0.8333, 0.1251], ["C", 0.5, 0.3333, 0.1251], ["C", 0.6667, 0.6667, 0.1251], ["C", 0.8333, 0.0, 0.1251], ["C", 0.6667, 0.1667, 0.1251], ["C", 0.8333, 0.5, 0.1251], ["C", 0.0, 0.8333, 0.1251], ["C", 0.0, 0.3333, 0.1251], ["Si", 0.1667, 0.6667, 0.1667], ["Si", 0.3333, 0.0, 0.1667], ["Si", 0.1667, 0.1667, 0.1667], ["Si", 0.3333, 0.5, 0.1667], ["Si", 0.5, 0.8333, 0.1667], ["Si", 0.5, 0.3333, 0.1667], ["Si", 0.6667, 0.6667, 0.1667], ["Si", 0.8333, 0.0, 0.1667], ["Si", 0.6667, 0.1667, 0.1667], ["Si", 0.8333, 0.5, 0.1667], ["Si", 0.0, 0.8333, 0.1667], ["Si", 0.0, 0.3333, 0.1667], ["C", 1.0, 0.5, 0.1805], ["C", 0.1667, 0.8333, 0.1805], ["C", 0.0, 0.0, 0.1805], ["C", 0.1667, 0.3333, 0.1805], ["C", 0.3333, 0.6667, 0.1805], ["C", 0.3333, 0.1667, 0.1805], ["C", 0.5, 0.5, 0.1805], ["C", 0.6667, 0.8333, 0.1805], ["C", 0.5, 1.0, 0.1805], ["C", 0.6667, 0.3333, 0.1805], ["C", 0.8333, 0.6667, 0.1805], ["C", 0.8333, 0.1667, 0.1805], ["Si", 1.0, 0.5, 0.2223], ["Si", 0.1667, 0.8333, 0.2223], ["Si", 0.0, 0.0, 0.2223], ["Si", 0.1667, 0.3333, 0.2223], ["Si", 0.3333, 0.6667, 0.2223], ["Si", 0.3333, 0.1667, 0.2223], ["Si", 0.5, 0.5, 0.2223], ["Si", 0.6667, 0.8333, 0.2223], ["Si", 0.5, 1.0, 0.2223], ["Si", 0.6667, 0.3333, 0.2223], ["Si", 0.8333, 0.6667, 0.2223], ["Si", 0.8333, 0.1667, 0.2223], ["C", 0.1667, 0.6667, 0.2362], ["C", 0.3333, 0.0, 0.2362], ["C", 0.1667, 0.1667, 0.2362], ["C", 0.3333, 0.5, 0.2362], ["C", 0.5, 0.8333, 0.2362], ["C", 0.5, 0.3333, 0.2362], ["C", 0.6667, 0.6667, 0.2362], ["C", 0.8333, 0.0, 0.2362], ["C", 0.6667, 0.1667, 0.2362], ["C", 0.8333, 0.5, 0.2362], ["C", 0.0, 0.8333, 0.2362], ["C", 0.0, 0.3333, 0.2362], ["H", 0.1667, 0.6667, 0.2598], ["H", 0.3333, 0.0, 0.2598], ["H", 0.1667, 0.1667, 0.2598], ["H", 0.3333, 0.5, 0.2598], ["H", 0.5, 0.8333, 0.2598], ["H", 0.5, 0.3333, 0.2598], ["H", 0.6667, 0.6667, 0.2598], ["H", 0.8333, 0.0, 0.2598], ["H", 0.6667, 0.1667, 0.2598], ["H", 0.8333, 0.5, 0.2598], ["H", 0.0, 0.8333, 0.2598], ["H", 0.0, 0.3333, 0.2598], ["Ti", 0.4617, 0.4484, 0.8463], ["O", 0.2403, 0.2325, 0.7586], ["O", 0.2987, 0.3584, 0.8148], ["O", 0.0859, 0.9443, 0.7906], ["O", 0.8146, 0.4498, 0.8557], ["O", 0.3148, 0.9953, 0.685], ["Ti", 0.2117, 0.3407, 0.6822], ["Ti", 0.3932, 0.1246, 0.8866], ["Ti", 0.14, 0.9865, 0.6707], ["O", 0.6684, 0.7728, 0.7432], ["O", 0.5118, 0.0842, 0.8649], ["O", 0.35, 0.9561, 0.9079], ["O", 0.5264, 0.3317, 0.6879], ["O", 0.907, 0.7221, 0.7511], ["O", 0.5228, 0.5007, 0.6416], ["O", 0.9904, 0.0103, 0.965], ["Ti", 0.8389, 0.8104, 0.7197], ["O", 0.3506, 0.7695, 0.8607], ["O", 0.1661, 0.1564, 0.6897], ["O", 0.509, 0.4737, 0.9636], ["O", 0.8047, 0.4531, 0.6918], ["O", 0.9912, 0.4888, 0.6403], ["O", 0.1887, 0.3427, 0.6422], ["O", 0.8488, 0.6687, 0.9644], ["O", 0.3995, 0.4899, 0.9131], ["O", 0.2862, 0.6009, 0.8066], ["O", 0.0931, 0.5362, 0.8471], ["O", 0.4351, 0.7761, 0.9118], ["Ti", 0.8018, 0.0136, 0.9388], ["O", 0.802, 0.9424, 0.6955], ["O", 0.8593, 0.1535, 0.7616], ["Ti", 0.5219, 0.5616, 0.7294], ["O", 0.2999, 0.1566, 0.9644], ["O", 0.4994, 0.0074, 0.9636], ["O", 0.9937, 0.9939, 0.641], ["Ti", 0.1332, 0.0399, 0.7537], ["Ti", 0.1499, 0.1572, 0.9441], ["O", 0.4037, 0.5319, 0.7632], ["Ti", 0.3963, 0.3617, 0.7807], ["O", 0.9663, 0.0808, 0.914], ["Ti", 0.8649, 0.5457, 0.9388], ["O", 0.3286, 0.5063, 0.8588], ["O", 0.5584, 0.4284, 0.8115], ["Ta", 0.521, 0.0879, 0.7912], ["O", 0.8313, 0.1501, 0.6418], ["Ta", 0.9748, 0.7152, 0.7884], ["O", 0.0776, 0.2373, 0.8581], ["O", 0.1944, 0.8408, 0.9632], ["O", 0.1607, 0.3137, 0.9628], ["Ta", 0.9918, 0.4923, 0.681], ["O", 0.3674, 0.929, 0.8146], ["O", 0.0004, 0.8583, 0.693], ["Ti", 0.746, 0.4504, 0.8205], ["Ta", 0.7566, 0.8158, 0.8415], ["Ti", 0.154, 0.399, 0.8315], ["O", 0.5785, 0.1361, 0.6994], ["Ti", 0.2256, 0.7111, 0.8285], ["O", 0.5246, 0.2328, 0.9194], ["Ti", 0.6769, 0.2123, 0.933], ["O", 0.823, 0.6745, 0.8165], ["O", 0.5981, 0.9644, 0.7815], ["O", 0.1037, 0.7934, 0.8305], ["O", 0.1319, 0.4956, 0.9017], ["O", 0.7894, 0.9025, 0.8037], ["Ti", 0.3225, 0.5842, 0.8954], ["Ti", 0.493, 0.1676, 0.6659], ["Ti", 0.3496, 0.8517, 0.9426], ["O", 0.0546, 0.3634, 0.6922], ["O", 0.9818, 0.6349, 0.9059], ["Ti", 0.6648, 0.5096, 0.6663], ["O", 0.6732, 0.8346, 0.6399], ["O", 0.6462, 0.3202, 0.6408], ["O", 0.9274, 0.9161, 0.8627], ["O", 0.5121, 0.1266, 0.7502], ["O", 0.1515, 0.7069, 0.7838], ["Ti", 0.8215, 0.9852, 0.6585], ["O", 0.9865, 0.5124, 0.9637], ["O", 0.547, 0.4133, 0.7452], ["O", 0.3628, 0.8006, 0.7469], ["O", 0.2323, 0.9625, 0.7377], ["O", 0.4646, 0.3297, 0.8733], ["O", 0.3315, 0.1553, 0.6413], ["O", 0.6976, 0.5303, 0.9177], ["O", 0.9422, 0.9766, 0.7442], ["Ti", 0.5046, 0.9157, 0.8798], ["O", 0.6751, 0.249, 0.8072], ["Ti", 0.5173, 0.4198, 0.9253], ["O", 0.6939, 0.3414, 0.9644], ["Ti", 0.7543, 0.9557, 0.7678], ["O", 0.2285, 0.1569, 0.9073], ["O", 0.1421, 0.6743, 0.6879], ["Ti", 0.6345, 0.3058, 0.7233], ["O", 0.2291, 0.0674, 0.8569], ["O", 0.6846, 0.6269, 0.6997], ["O", 0.62, 0.628, 0.8543], ["O", 0.7877, 0.3496, 0.7442], ["O", 0.8195, 0.1609, 0.9633], ["Ti", 0.3157, 0.814, 0.6654], ["Ti", 0.0732, 0.0946, 0.8784], ["O", 0.6501, 0.8953, 0.8594], ["Ti", 0.2309, 0.992, 0.8206], ["O", 0.0131, 0.3314, 0.8051], ["Ti", 0.9283, 0.3437, 0.77], ["O", 0.1662, 0.8481, 0.6409], ["O", 0.8904, 0.5019, 0.7921], ["O", 0.8151, 0.6375, 0.6415], ["O", 0.6899, 0.859, 0.9627], ["O", 0.6772, 0.0474, 0.9155], ["O", 0.372, 0.4812, 0.7028], ["O", 0.8276, 0.3579, 0.9134], ["O", 0.4352, 0.8505, 0.6945], ["O", 0.3392, 0.6952, 0.9638], ["Ti", 0.2609, 0.6272, 0.7664], ["O", 0.0985, 0.4729, 0.751], ["Ti", 0.3961, 0.9582, 0.7236], ["Ti", 0.9687, 0.4915, 0.8841], ["O", 0.3305, 0.6856, 0.6406], ["O", 0.3733, 0.1514, 0.7971], ["O", 0.483, 0.0008, 0.6411]]}, "definitions": "The barrier for holes is the channel's valence edge less the insulator's, and that for electrons is the insulator's conduction edge less the channel's. By our own rule, the glass's valence edge passes over one filled level for every 20 anions, which in oxides usually puts it 0.2 to 0.7 eV under the highest, and with nitrogen can put it further. Its conduction edge passes over up to as many empty levels that are spread over fewer than ten atoms.", "run_times": ["r²SCAN and HSE06 on the channel's crystal (8 atoms): 8 s on 16 vCPUs (Intel Xeon).", "melt, quench and vibrations of the glass with PET-MAD, 6 runs (107 atoms): 2,342 to 2,543 s each on 4 vCPUs (AMD EPYC).", "r²SCAN relaxation of the glass in the DFT code, 6 runs (107 atoms): 296 to 766 s each on 16 vCPUs (AMD EPYC).", "levels of the glass in the DFT code, once with HSE06 and twice with dielectric-dependent PBE0, 6 runs (107 atoms): 340 to 568 s each on 16 vCPUs (AMD EPYC, Intel Xeon).", "melt and quench of the insulator on the channel with PET-MAD, 10 runs (287 atoms): 739 to 6,506 s each on 16 vCPUs (AMD EPYC, Intel Xeon).", "r²SCAN relaxation of the stack in the DFT code, 10 runs (383 atoms): 251 to 611 s each on 16 vCPUs (Intel Xeon)."]}